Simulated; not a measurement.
{"formula": "Tl3La2YS6", "space_group": "C2/m", "property": "refractive index and optical absorption", "method": {"name": "r²SCAN+rVV10 by independent particles, moved to HSE06's gap, without excitons, local fields, phonons or spin–orbit coupling", "program": "dft", "known_error": "In our tests on 54 crystals with direct gaps over 1.2 eV, it missed the refractive index measured below the gap by 3% on average, while Abbe numbers were about a quarter too high, and absorption near the edge was often only half the measured."}, "notes": ["If p, d or f levels of Tl form a band edge, spin–orbit coupling mixes them, which can brighten a weak or forbidden transition, though not one that parity forbids, and can shrink the spread between polarisations. r²SCAN+rVV10 misplaces the f levels of La, so the transitions from or to them are unreliable.", "The onsets share the error of HSE06's gap. In our tests on 150 semiconductors to which it gave 1 to 4 eV, HSE06 missed the measured gap by 0.3 eV on average, and was up to about 1 eV too narrow in ionic ones.", "Coordinates of k are in the reciprocal axes of the conventional cell.", "The remaining notes are on the crystal's structure and ground state.", "The gap in r²SCAN+rVV10 is typically 20 to 30% too narrow, by our tests."], "caution": "Some of these results are doubtful; see the notes after them.", "structure": {"cell": {"a": 7.223, "b": 12.498, "c": 7.772, "beta": 107.99}, "sites": [["Tl", "2a", 0, 0, 0], ["Tl", "4g", 0, 0.3325, 0], ["La", "4h", 0, 0.1666, 0.5], ["Y", "2d", 0, 0.5, 0.5], ["S", "4i", 0.2492, 0, 0.7083], ["S", "8j", 0.2283, 0.34, 0.7043]], "relaxed_in": "r²SCAN+rVV10", "starting_structure": "a calculated one from the Alexandria database"}, "values": {"refractive_index_at_long_wavelengths": 2.54, "electronic_permittivity": 6.43, "refractive_index_at_589_nm": 2.71, "refractive_index_at_589_nm_by_polarisation": {"along a": 2.69, "along b": 2.7, "perpendicular to the ab plane": 2.73}, "birefringence_at_long_wavelengths": 0.03, "birefringence_at_589_nm": 0.04, "abbe_number": null, "onset_of_direct_absorption_at_1_per_μm_eV": 3.27, "onset_above_band_gap_eV": 0.89, "onset_of_direct_absorption_at_10_per_μm_eV": 3.85, "direct_absorption_at_589_nm_per_μm": 0, "efficiency_of_an_ideal_solar_cell_0.5_μm_thick_by_direct_absorption_percent": 1.9}, "ground_state": {"method": "r²SCAN+rVV10", "program": "dft", "energy_above_hull_meV_per_atom": 14, "magnetic_order": "none"}, "notes_on_the_results": {"notes": ["Every transition is moved up by 0.46 eV, which makes the least direct gap 2.74 eV, as in HSE06. The band gap in HSE06 is 2.38 eV, and without phonons nothing is absorbed between the two.", "The transition across r²SCAN+rVV10's least direct gap, at the zone-boundary point k = (0, 0, 0.5), is weak: its Kane energy 2|p|²/m is 0.12 eV, as a mean over polarisations. The first transition at that point whose mean Kane energy is 1 eV or more lies 1.51 eV higher.", "Direct absorption that is under 1 per μm, but can still matter in a thick piece, begins at the least direct gap of 2.74 eV.", "Some polarisation reaches 1 per μm at 3.23 eV, and at 3.52 eV all of them do, a spread of 0.29 eV. The first polarisation lies nearly perpendicular to the ab plane and the last along a, 83° apart.", "Up to 10 eV, the mean ε₂, smoothed by 0.1 eV, has a peak of 13 at 4.9 eV.", "The mean index rises by 0.1468 from 656 to 486 nm, for an Abbe number of 11.6, which doesn't count, since the crystal absorbs at or near those wavelengths.", "Sunlight (AM1.5G) offers 7.8 mA/cm² above the band gap of 2.38 eV, of which a film 500 nm thick on a mirror, with no reflection at its front, absorbs 1.0 by direct transitions. With only the radiative loss of a perfect absorber with that gap, a film's efficiency would be 1.9%. With so indirect a gap a real film also absorbs with a phonon's help, as silicon does, and could be far more efficient.", "Spin–orbit coupling, which is left out, narrows the least direct gap by 0.15 eV, and may move the onsets by as much."]}, "run_times": {"this_property": ["HSE06 single point with band energies (12 atoms, 30 k-points, bands at 9 k-points): 38 s on 16 vCPUs (Intel Xeon).", "r²SCAN+rVV10 single point with independent-particle optics (12 atoms, 60 k-points, 30-point k-mesh for the optics, 143 bands, k·p interpolation between the k-points): 3.0 min on 4 vCPUs (Intel Xeon).", "r²SCAN+rVV10 single point with independent-particle optics (12 atoms, 60 k-points, 1 k-point for the optics, 52 empty bands): 46 s on 4 vCPUs (Intel Xeon).", "Together these used 25 vCPU-minutes."]}}